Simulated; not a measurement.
{"formula": "CsTmP4O12·6H2O", "space_group": "C2/c", "property": "Bader charges", "method": {"name": "r²SCAN, with Bader's analysis of the density", "program": "our DFT code", "known_error": "In our tests on ten compounds of lanthanides with 4f in the core, our DFT code's charge on the lanthanide was 0.03 to 0.08 e higher than VASP's, and no other element's differed by more."}, "notes": ["Sites are numbered by element in the order of the structure's list, and are given only where an element's atoms differ by 0.05 e or more.", "A Bader charge is not an oxidation state: in a salt it's usually smaller, and in an alloy it also counts how the atoms share the space.", "Our own script averages the atoms' charges, and gives any maximum of the density on a bond between two like atoms of a non-metal or metalloid to those atoms.", "The remaining notes are on the crystal's structure and ground state.", "Tm is calculated as trivalent, with its 4f electrons held in the core, so their moment and levels are left out. Its PAW file is pslibrary's, regenerated with an added f projector that was set by agreement with VASP.", "The gap in r²SCAN is usually too narrow, but the 4f levels that are left out, above all Pr's and Tb's, can really lie inside a wide gap, and make the real one narrower still."], "values": {"mean_charges_e": {"Cs": 0.91, "Tm": 2.37, "H": 0.64, "P": 3.87, "O": -1.47}, "charges_of_unlike_sites_e": {"O1": -1.28, "O2": -1.61, "O3": -1.26, "O4": -1.55, "O5": -1.54, "O6": -1.54, "O7": -1.55, "O8": -1.61, "O9": -1.29}, "mean_basin_volumes_Å3": {"Cs": 34.6, "Tm": 11.8, "H": 1.8, "P": 2.9, "O": 17.2}}, "structure": {"cell": {"a": 8.628, "b": 12.183, "c": 15.051, "beta": 90.94}, "sites": [["Cs", "4e", 0, 0.0415, 0.25], ["Tm", "4e", 0, 0.3947, 0.25], ["H", "8f", 0.0501, 0.2271, 0.1059], ["H", "8f", 0.0276, 0.1962, 0.6066], ["H", "8f", 0.0959, 0.1312, 0.948], ["H", "8f", 0.1308, 0.2495, 0.3916], ["H", "8f", 0.1944, 0.186, 0.8172], ["H", "8f", 0.2188, 0.2414, 0.7222], ["P", "8f", 0.1237, 0.4119, 0.5859], ["P", "8f", 0.2066, 0.4637, 0.9255], ["O", "8f", 0.0298, 0.2739, 0.369], ["O", "8f", 0.05, 0.4012, 0.9527], ["O", "8f", 0.0567, 0.1435, 0.8874], ["O", "8f", 0.1354, 0.497, 0.1517], ["O", "8f", 0.161, 0.1122, 0.0608], ["O", "8f", 0.1755, 0.3001, 0.614], ["O", "8f", 0.1836, 0.4833, 0.3371], ["O", "8f", 0.219, 0.4407, 0.4993], ["O", "8f", 0.2277, 0.2927, 0.2275]], "relaxed_in": "r²SCAN", "starting_structure": "a measured one from the Crystallography Open Database"}, "ground_state": {"method": "r²SCAN", "program": "our DFT code", "energy_above_hull_meV_per_atom": 29, "magnetic_order_without_4f_moments": "none"}, "run_times": {"this_property": ["Our DFT code, r²SCAN single point with Bader charges (72 atoms, 60 k-points): 3.8 min on 16 vCPUs (Intel Xeon)."]}}